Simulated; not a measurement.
{"formula": "CaV2O4", "space_group": "C222_1", "property": "magnetic ground state among collinear orders", "method": {"name": "r²SCAN+U (U = 1 eV on V)", "program": "dft", "known_error": "On oxides and halides with a U in our tests, it told rightly whether a magnet has a net moment or is an antiferromagnet in 158 of 184, missed measured ordered moments by 0.3 μB on average, and gave an order to 10 of 11 that really have none. Its competing phases and elements may have used one too. Put on one zero, their energies agreed within 0.13 meV per atom in nine of ten, but about one magnetic run in fifty ended in another state."}, "notes": ["The moments are spins alone, and a site's is that within a sphere whose radius is about 0.4 of its atom's shortest bond.", "A label such as O2 counts that element's sites, in the structure's order.", "In our tests on oxides, the gap in r²SCAN with a U missed measured ones by 0.5 eV on average, and was about as often too wide as too narrow.", "With a U, an order of the d orbitals can distort a crystal far more than it really does."], "caution": "Some of these results are doubtful; see the notes after them.", "values": {"magnetic_order": "antiferromagnetic", "kind_of_order_is_decided_in_this_method": true, "net_moment_μB_per_formula_unit": 0.0, "site_moments_μB": {"V": [1.47, -1.47], "O2": [0.04, -0.04]}, "list_of_orders": [{"order": "the ground state's order (spins opposed in all of the V–V pairs at 2.98 Å, all at 3.05 Å, half at 3.07 Å, none at 3.60 Å and none at 4.27 Å)", "energy_meV_per_magnetic_atom": -57}, {"order": "spins opposed in all of the V–V pairs at 2.98 Å, all at 3.05 Å, half at 3.07 Å, all at 3.60 Å and none at 4.27 Å", "energy_meV_per_magnetic_atom": -34}, {"order": "spins opposed in all of the V–V pairs at 2.98 Å, none at 3.05 Å, all at 3.07 Å, none at 3.60 Å and all at 4.27 Å", "energy_meV_per_magnetic_atom": -31}, {"order": "spins opposed in all of the V–V pairs at 2.98 Å, none at 3.05 Å, none at 3.07 Å, none at 3.60 Å and all at 4.27 Å", "energy_meV_per_magnetic_atom": -31}, {"order": "parallel spins", "energy_meV_per_magnetic_atom": 0}]}, "structure": {"cell": {"a": 3.031, "b": 9.789, "c": 9.98}, "sites": [["Ca", "4b", 0, 0.1142, 0.25], ["V", "8c", 0.0014, 0.3678, 0.0687], ["O", "4a", 0.9737, 0, 0], ["O", "4b", 0, 0.4363, 0.25], ["O", "8c", 0.0108, 0.2686, 0.8929]], "relaxed_in": "r²SCAN+U (U = 1 eV on V)", "starting_structure": "a calculated one from the Open Quantum Materials Database"}, "ground_state": {"method": "r²SCAN+U", "program": "dft", "energy_above_hull_meV_per_atom": 9}, "notes_on_the_results": {"notes": ["By their coarse meshes of k-points, the list's energies can be several meV off.", "The crystal's relaxation began in space group Cmcm with 14 atoms in the primitive cell, and didn't keep that symmetry.", "The crystal lies 9 meV per atom above another structure of this formula, one from the Materials Project in space group P2_1/c.", "Spins are opposed in all of the V–V pairs at 2.93 Å and in all at 3.03 Å. The pairs that O bridges at over 140° are V–O–V at 4.21 Å (177°), all parallel.", "This is the lowest state found from 13 collinear starts. The list's distances and energies, per V, are from rougher runs with fewer k-points, on the structure relaxed from parallel spins. With the two compared states relaxed and with the full k-points, this state lies 67 meV per V below parallel spins. The list leaves out further states, from −10.0 up.", "The electrons with a U may settle in several states, and this is the lowest that a search found in this cell. The orbitals with a U have less symmetry than the starting structure, and the atoms were free to follow. A run that starts from free atoms' orbitals, with high parallel spins, ends instead in another insulating state. That lies 9 meV per atom above the lowest state that a search of the orbitals finds, with both on a starting guess that a learned potential had relaxed and DFT hadn't."]}}